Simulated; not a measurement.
{"formula": "Sr2Bi3", "space_group": "Immm", "property": "relaxed structure and formation energy", "method": {"name": "r²SCAN+rVV10", "program": "our DFT code"}, "notes": ["A learned potential took the relaxation's first steps, and DFT finished it. No distortion of lower symmetry was looked for, except any that an order of spins or orbitals brings, so the crystal may be unstable against one.", "The values with spin–orbit coupling rest on a further run, with no atom moved. All the others leave it out. In our tests on six compounds, our DFT code and VASP differed by 0.01 eV per atom on average in the coupling's effect on the formation energy.", "The hull is built from a list of measured and predicted phases of these elements, in the same method. Most of those were relaxed by a learned potential and then loosely by DFT, which in a few left the potential's cell as it was.", "Without spin–orbit coupling, which lowers free atoms of Tl, Pb, Bi and Po, the cohesive energy is too high.", "The states at the Fermi level are averaged over about 0.1 eV.", "A label such as Bi1 counts that element's sites, in the structure's order.", "The formation energy is relative to fcc Sr (ferromagnetic in r²SCAN+rVV10, unlike the real metal; the moments lower that metal by about 8 meV per Sr atom) and rhombohedral Bi."], "structure": {"cell": {"a": 4.574, "b": 7.99, "c": 9.587}, "sites": [["Sr", "4i", 0, 0, 0.2754], ["Bi", "2b", 0, 0.5, 0.5], ["Bi", "4g", 0, 0.2976, 0]], "relaxed_in": "r²SCAN+rVV10", "before_relaxation": {"source": "a calculated one from the Alexandria database", "space_group": "Immm", "cell": {"a": 4.629, "b": 8.099, "c": 9.698}, "sites": [["Sr", "4i", 0, 0, 0.2761], ["Bi", "2b", 0, 0.5, 0.5], ["Bi", "4g", 0, 0.2972, 0]]}}, "values": {"formation_energy_eV_per_atom": -0.846, "energy_above_hull_meV_per_atom": 9, "cohesive_energy_eV_per_atom": 3.15, "band_gap_eV": 0.0, "states_at_fermi_level_per_eV_per_atom": 0.47, "unenhanced_sommerfeld_coefficient_mJ_per_K2_per_mol_of_atoms": 1.1, "density_g_per_cm3": 7.6, "volume_Å3_per_atom": 35.04, "magnetic_order": "none", "formation_energy_with_spin_orbit_eV_per_atom": -0.833, "band_gap_with_spin_orbit_eV": 0.0, "states_at_fermi_level_with_spin_orbit_per_eV_per_atom": 0.43, "dimensions_of_bonding": 3, "is_polar": false, "nearest_neighbours_Å": {"Bi–Bi": 3.23, "Sr–Bi": 3.49}, "neighbours": {"Sr": "8 Bi (2 at 3.49, 4 at 3.53 and 2 at 3.55 Å)", "Bi1": "4 Bi at 3.30 Å and 4 Sr at 3.49 Å", "Bi2": "3 Bi (1 at 3.23 and 2 at 3.30 Å) and 6 Sr (4 at 3.53 and 2 at 3.55 Å)"}, "lowest_mixture_of_other_formulas": [{"formula": "SrBi2", "space_group": "P2_1/m", "share_of_atoms": 0.65, "formation_energy_eV_per_atom": -0.726, "structure_is_by_analogy": true}, {"formula": "Sr11Bi10", "space_group": "I4/mmm", "share_of_atoms": 0.35, "formation_energy_eV_per_atom": -1.06, "structure_is_from": "the Materials Project"}], "energy_above_that_mixture_meV_per_atom": -3}, "measured": ["Measured on Sr2Bi3 (Pnna): volume 35.03 Å³/atom (diffraction)."], "notes_on_the_results": {"notes": ["The crystal lies 9 meV per atom above another structure of this formula, a measured one (COD 4002360) in space group Pnna. That structure has a formation energy of −0.855 eV per atom and 34.9 Å³ per atom, and is listed with 20 atoms in its primitive cell. On its own mesh of k-points, that structure's gap is zero in r²SCAN+rVV10.", "The relaxed crystal is itself among the listed phases, one built by analogy with a form of Ba₂Bi₃.", "No moments survive from a start with parallel spins."], "on_the_method": {"known_error": "On compounds with a large volume per atom in our tests, it missed measured formation enthalpies by 0.06 eV per atom and volumes by 1.7% on average. Its competing phases and elements may have used any of our builds. Put on one zero, their energies agreed within 0.13 meV per atom in nine of ten, but about one magnetic run in fifty ended in another state."}}, "run_times": {"relaxation_and_ground_state": ["The learned potential PET-MAD, first guess at the structure, which DFT may not use (5 atoms): 10 s on 4 vCPUs (AMD EPYC).", "Our DFT code, r²SCAN+rVV10 single point, 3 runs (5 atoms): from 6 s (45 k-points, spin-polarised) to 14 s (192 k-points, spin-polarised, light settings) on 4 vCPUs, summing to 29 s.", "Our DFT code, r²SCAN+rVV10 relaxation, 2 runs (5 atoms): 4 s (256 k-points, 6 steps) and 12 s (540 k-points, 5 steps) on 16 vCPUs.", "Our DFT code, r²SCAN+rVV10 single point with band energies (5 atoms, 288 k-points, bands at 228 k-points): 15 s on 16 vCPUs (Intel Xeon).", "Our DFT code, r²SCAN+rVV10 single point with density of states (5 atoms, 135 k-points, 1,080-point k-mesh for the density of states): 6 s on 16 vCPUs (AMD EPYC).", "Our DFT code, r²SCAN+rVV10+SOC single point with density of states (5 atoms, 135 k-points, 1,080-point k-mesh for the density of states): 16 s on 16 vCPUs (AMD EPYC).", "Together these used 17 vCPU-minutes."]}}